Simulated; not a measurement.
{"formula": "CaWO4", "space_group": "I4_1/a", "property": "sound speeds, the Debye temperature, and rough estimates of the thermal conductivity", "method": {"name": "Christoffel's equation for sound, starting from the crystal as relaxed in r²SCAN+D3", "program": "dft", "run_in": "r²SCAN+D3", "by_quantity": ["Debye temperature, longitudinal speed of sound, transverse speed of sound: r²SCAN+D3, from the elastic constants"], "in_general": "The elastic constants, from strained cells in the ground state's own method, give the speeds and the Debye temperature. Cahill's model gives the conductivity of a glass, and Slack's formula a rough one for the crystal, with no scattering calculated and the anharmonicity guessed from Poisson's ratio. In our test on 51 measured crystals, with r²SCAN's elastic constants, Slack's was typically off by a factor of 2.6, either way. The ground state's own program gives the stresses. Our own scripts fit the elastic constants to them, and apply the published formulas."}, "values": {"longitudinal_sound_speed_of_a_polycrystal_in_km/s": 4.75, "shear_sound_speed_of_a_polycrystal_in_km/s": 2.51, "Debye_mean_of_the_sound_speeds_in_km/s": 2.78, "highest_sound_speed_in_any_direction_in_km/s": 5.37, "lowest_sound_speed_in_any_direction_in_km/s": 1.89, "acoustic_impedance_of_a_polycrystal_in_MRayl": 29.6, "Debye_temperature_from_the_elastic_constants_in_K": 354, "least_lattice_thermal_conductivity_at_300_K_by_Cahill's_model_in_W/(m_K)": 0.9, "lattice_thermal_conductivity_at_300_K_by_Slack's_formula_in_W/(m_K)": 3.0}, "structure": {"origin_choice": 2, "cell": {"a": 5.221, "c": 11.277}, "sites": [["Ca", "4a", 0, 0.25, 0.125], ["W", "4b", 0, 0.25, 0.625], ["O", "16f", 0.1554, 0.0086, 0.7114]], "relaxed_in": "r²SCAN+D3", "starting_structure": "a measured one from the Crystallography Open Database"}, "notes_on_the_results": {"notes": ["Sound, from the elastic constants by the DFT code's r²SCAN+D3: in a polycrystal 4.75 km/s lengthwise and 2.51 in shear, from a bulk modulus of 88.0 GPa, a shear modulus of 39.3 GPa and a density of 6.22 g/cm³. Its acoustic impedance is 29.6 MRayl.", "The three waves' speeds in km/s are 5.11, 2.51 and 2.38 along a; 4.74, 2.38 and 2.38 along c. Over all directions they range from 1.89 to 5.37.", "Debye temperature: 354 K, from a mean speed of 2.78 km/s, which is over the single crystal's directions and weights the slowest waves most.", "Cahill's model gives 0.90 W/(m K) at 300 K for the conductivity that its lattice would have as a glass, which is roughly the least that it could have.", "Slack's formula gives 3 W/(m K) at 300 K, for 12 atoms in the primitive cell and a Grüneisen parameter of 1.81, which is only guessed from Poisson's ratio, 0.31. No scattering of phonons was calculated."]}, "run_times": {"this_calculation": ["r²SCAN+D3 relaxation in a fixed cell for the elastic constants, 4 runs (12 atoms, 128 k-points): from 27 s (5 steps) to 1.8 min (6 steps) on 16 vCPUs (Intel Xeon), summing to 4.0 min.", "r²SCAN+D3 relaxation in a fixed cell for the elastic constants (12 atoms, 128 k-points, 2 steps): 16 s on 4 vCPUs (Intel Xeon).", "Together these used 65 vCPU-minutes."]}}